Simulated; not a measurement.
{"formula": "ZnFe2(AsO4)2(OH)2", "space_group": "P2_1/c", "property": "refractive index and optical absorption", "method": {"name": "r²SCAN+U by independent particles, moved to HSE06's gap, without excitons, local fields, phonons or spin–orbit coupling", "program": "dft", "known_error": "We have no test on magnets, and in our tests on 54 other crystals with direct gaps over 1.2 eV, it missed the refractive index measured below the gap by 3% on average."}, "notes": ["In a magnet one shift for all transitions is crude, and those within an ion's own shell, which colour many such crystals, are missing.", "The onsets share the error of HSE06's gap. In our tests on 44 magnetic insulators of 3d metals, HSE06 missed the measured gap, mostly an edge of absorption, by 0.7 eV on average, and was usually too wide.", "The remaining notes are on the crystal's structure and ground state.", "In our tests on oxides, the gap in r²SCAN with a U missed measured ones by 0.5 eV on average, and was about as often too wide as too narrow.", "r²SCAN+U can choose the wrong magnetic order, or give one to a crystal that really has none."], "structure": {"cell": {"a": 6.67, "b": 7.648, "c": 9.798, "beta": 131.22}, "sites": [["Zn", "2a", 0, 0, 0], ["Fe", "4e", 0.4664, 0.1351, 0.738], ["H", "4e", 0.3834, 0.1227, 0.0417], ["As", "4e", 0.1064, 0.6244, 0.8652], ["O", "4e", 0.2062, 0.6158, 0.7453], ["O", "4e", 0.2123, 0.0561, 0.4925], ["O", "4e", 0.2293, 0.1346, 0.7893], ["O", "4e", 0.2236, 0.6911, 0.4917], ["O", "4e", 0.3868, 0.1167, 0.1431]], "relaxed_in": "r²SCAN+U (U = 2.5 eV on Fe)", "starting_structure": "a measured one from the Crystallography Open Database"}, "values": {"refractive_index_at_long_wavelengths": 1.87, "electronic_permittivity": 3.5, "refractive_index_at_589_nm": 1.92, "refractive_index_at_589_nm_by_polarisation": {"along b": 1.89, "at 5° from a": 1.92, "nearly perpendicular to the ab plane": 1.95}, "birefringence_at_long_wavelengths": 0.048, "birefringence_at_589_nm": 0.052, "abbe_number": 24, "onset_of_direct_absorption_at_1_per_μm_eV": 4.19, "onset_above_band_gap_eV": 0.04, "onset_of_direct_absorption_at_10_per_μm_eV": 4.29, "direct_absorption_at_589_nm_per_μm": 0, "efficiency_of_an_ideal_solar_cell_0.5_μm_thick_by_direct_absorption_percent": 0.0}, "measured": ["Measured on ZnFe2(AsO4)2(OH)2 (phase not stated): refractive index 1.94 (at 589 nm, only one index listed)."], "ground_state": {"method": "r²SCAN+U", "program": "dft", "energy_above_hull_meV_per_atom": 0, "magnetic_order": "antiferromagnetic"}, "notes_on_the_results": {"notes": ["Every transition is moved up by 1.19 eV, which makes the least direct gap 4.15 eV, as in HSE06. That is also its band gap.", "The transition across r²SCAN+U's least direct gap is weak: its Kane energy 2|p|²/m is 0.04 eV, as a mean over polarisations. Several states lie at each end, and the Kane energy is summed over those at one end. The first transition at that point whose mean Kane energy is 1 eV or more lies 1.14 eV higher.", "The polarisations' onsets lie close together: their spread, from where one reaches 1 per μm to where all do, is 0.04 eV.", "Up to 11 eV, the mean ε₂, smoothed, has peaks of 2.9 at 5.3 eV and 2.3 at 7.7 eV."]}, "run_times": {"this_property": ["HSE06 single point with band energies (68 atoms, 8 k-points, bands at 4 k-points, spin-polarised): 1.7 min on 32 vCPUs (AMD EPYC).", "r²SCAN+U single point with independent-particle optics, 2 runs (68 atoms, 54 k-points, spin-polarised): 4.7 min (1 k-point for the optics, 138 empty bands) and 2.3 h (214 empty bands) on 16 vCPUs (AMD EPYC).", "Together these used 39 vCPU-hours."]}}